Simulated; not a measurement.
{"formula": "BaAg2S2", "space_group": "P-3m1", "property": "point defect", "of": {"defect": "Ba vacancy"}, "method": {"name": "HSE06 supercell at one k-point, with the atoms held where r²SCAN left them after a search in PBEsol, and corrected for its size", "program": "VASP 6.6.1, with our DFT code for the band gap and the permittivities, and pydefect 0.10.1 for the correction"}, "notes": ["Charges from +2 to −2 were calculated, in a supercell of 50 atoms whose images lie 10.5 Å apart. There, at one mean-value k-point, away from Γ, VASP relaxed eleven defect structures with PBEsol, and then, with r²SCAN, the best at each charge that the defect held. A relaxation stops, often at its first step in the second functional, once it is predicted to gain under 4 meV more in the first or 8 meV in the second, and that gain is counted. One that runs out of steps may have up to 50 meV left. The size correction (after Kumagai and Oba) uses a static permittivity of 13.4 to 15.9 by axis.", "Each charge's spin was chosen at a k-point that splits degenerate levels, and in PBEsol unless another came close there, so a higher one may be the true one.", "The remaining notes are on the crystal's structure and ground state.", "A real form can lie above another if it is made at high pressure or temperature. DFT can also misrank two forms, as r²SCAN puts rutile above anatase, and hcp Co above bcc.", "r²SCAN puts Cu's and Ag's filled d levels too high, so such a compound's gap is typically 0.6 to 1.1 eV too narrow, and can close."], "caution": "Some of these results are doubtful; see the notes after them.", "structure": {"cell": {"a": 4.385, "c": 7.241}, "sites": [["Ag", "2d", "1/3", "2/3", 0.3764], ["Ba", "1a", 0, 0, 0], ["S", "2d", "1/3", "2/3", 0.7441]], "relaxed_in": "r²SCAN", "starting_structure": "a measured one from the Crystallography Open Database"}, "values": {"host_band_gap_eV": 1.97, "stable_charges": [0, -1, -2], "transition_levels": [{"charges": "0/-1", "above_valence_band_eV": null, "below_conduction_band_eV": null}, {"charges": "-1/-2", "above_valence_band_eV": null, "below_conduction_band_eV": null}]}, "ground_state": {"method": "r²SCAN", "program": "our DFT code", "energy_above_hull_meV_per_atom": 26, "magnetic_order": "none"}, "notes_on_the_results": {"notes": ["VASP then ran HSE06 on three of the defect's structures and on the perfect cell, with the atoms held. Those are the states that were stable in r²SCAN or might become so, and the hybrid hasn't tested any other charge. The valence-band top is the perfect cell's highest level, moved by r²SCAN's step from its k-point to the true top, and the gap of 2.0 eV is HSE06's by our DFT code.", "A carrier is widely spread in the hybrid. In so small a cell its exchange with itself and the size correction then make its level too deep, so that isn't settled. In our tests such acceptors came out 0.15 to 0.35 eV deeper than measured.", "As the Fermi level rises through the gap, the defect's charge goes from 0 to −1, then −2. (0/−1) isn't settled, and came out 0.19 eV above the valence-band top and 1.78 eV below the conduction-band bottom. (−1/−2) isn't settled, and came out 0.40 eV above the valence-band top and 1.57 eV below the conduction-band bottom. No positive state was found to be stable in the gap.", "Counting from the valence-band top, the study from r²SCAN's energies, in the same gap, has (0/−1) not settled; (−1/−2) not settled. Not all of that study's levels are settled.", "At a charge of −2, its 6 nearest S (at first 3.14 Å away) move about 0.05 Å outwards, and its 6 nearest Ag (at first 3.72 Å away) move about 0.1 Å inwards. At a charge of −1, with one unpaired electron, its 6 nearest S (at first 3.14 Å away) move about 0.05 Å outwards, and its 6 nearest Ag (at first 3.72 Å away) move about 0.1 Å inwards. At a charge of 0, with two unpaired electrons and 46% of the atoms' spin on six S and two Ag, its 6 nearest S (at first 3.14 Å away) move about 0.05 Å outwards, and its 6 nearest Ag (at first 3.72 Å away) move about 0.1 Å inwards.", "At a charge of 0 and −1 a carrier has a wide orbital, which in so small a cell gains up to 0.11 eV too much by exchange with itself, so it may be bound that much less. At a charge of −1 the structure wasn't relaxed in the hybrid, and may spread the hole too far in so polar a crystal, so its level may be deeper.", "At a charge of +2 at least one starting structure didn't settle, or rearranged the whole cell, and is left out. At a charge of 0 or above, the vacancy's holes can bond the anions around it in many ways. So further starting structures brought those anions together, or moved one towards the empty site. The most promising new structures, if any, were also relaxed in r²SCAN, and count where it finds them clearly lower. A still lower one isn't ruled out.", "The remaining notes are on the crystal's structure and ground state.", "The crystal lies 26 meV per atom above another structure of this formula, one from our own calculations in space group R-3."], "on_the_method": {"known_error": "This sort of defect wasn't checked systematically, but donors' levels deeper than 0.1 eV were 0.3 eV from measured ones on average, and anion vacancies' 0.5 eV."}}, "run_times": {"this_property": ["Our DFT code, r²SCAN single point (5 atoms, 108 k-points): 7 s on 4 vCPUs (Intel Xeon).", "Our DFT code, HSE06 single point (5 atoms, 144 k-points): 25 s on 16 vCPUs (Intel Xeon).", "Our DFT code, r²SCAN single point with band energies (5 atoms, 196 k-points, bands at 4 k-points): 9 s on 4 vCPUs (Intel Xeon).", "Our DFT code, r²SCAN DFPT Γ-point phonons, permittivity and Born charges with their ground state (5 atoms, 240 k-points, further k-points of its own for the field's response): 23 s on 16 vCPUs (AMD EPYC).", "pydefect, finite-size charge corrections, 15 runs: 2 to 4 s each on 4 vCPUs, summing to 44 s.", "Its runs, timed or not, include those on the perfect crystal, and the semilocal search for the defect's structures."]}}